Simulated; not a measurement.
{"formula": "Ca3CuRhO6", "space_group": "C2/c", "property": "relaxed structure and formation energy", "method": {"name": "r²SCAN", "program": "dft", "known_error": "On oxides and halides in our tests, it missed measured formation enthalpies by 0.07 eV per atom and volumes by 1% on average. Its competing phases and elements may have used any of our builds. Put on one zero, their energies agreed within 0.13 meV per atom in nine of ten, but about one magnetic run in fifty ended in another state."}, "notes": ["A learned potential took the relaxation's first steps, and DFT finished it. No distortion of lower symmetry was looked for, except any that an order of spins or orbitals brings, so the crystal may be unstable against one.", "The hull is built from a list of measured and predicted phases of these elements, in the same method. Most of those were relaxed by a learned potential and then loosely by DFT, which in a few left the potential's cell as it was.", "In our tests the cohesive energies of 22 transition metals missed by 0.4 eV per atom on average, and a compound carries its elements' errors in proportion.", "A label such as Ca1 counts that element's sites, in the structure's order.", "The formation energy is relative to fcc Ca, fcc Cu, fcc Rh and O₂ molecules.", "Our list of phases has no other structure of this formula, so none was compared.", "r²SCAN binds monovalent Cu in oxides too weakly against divalent Cu and the metal, by about 0.1 eV for each Cu atom in our test against measurement. So it makes Cu₂O unstable against CuO and Cu, though the real one is stable.", "The calculation leaves out spin–orbit coupling, which is strong on Rh, and can change or remove the moments, and with them the order and any gap.", "r²SCAN can choose the wrong magnetic order, or give one to a crystal that really has none."], "caution": "Some of these results are doubtful; see the notes after them.", "values": {"formation_energy_eV_per_atom": -2.171, "energy_above_hull_meV_per_atom": 20, "cohesive_energy_eV_per_atom": 5.14, "band_gap_eV": 0.2, "gap_is_direct": false, "least_direct_gap_eV": 0.26, "density_g_per_cm3": 4.78, "volume_Å3_per_atom": 12.09, "magnetic_order": "ferrimagnetic", "kind_of_order_is_decided_in_this_method": true, "net_moment_μB_per_formula_unit": 0.0, "dimensions_of_bonding": 3, "is_polar": false, "nearest_neighbours_Å": {"Cu–O": 1.95, "Rh–O": 1.98, "Ca–O": 2.33}, "neighbours": {"Ca1": "8 O at 2.33 to 2.67 Å", "Ca2": "8 O at 2.34 to 2.67 Å", "Cu": "6 O (2 at 1.95, 2 at 1.97 and 2 at 2.83 Å) and 2 Rh at 2.80 Å [CuO₄ square, angles 85 to 95°]", "Rh": "6 O (2 at 1.98, 2 at 1.99 and 2 at 2.02 Å) [RhO₆ octahedron, angles 83 to 97°]", "O1 and O3": "1 Cu at 1.95 to 1.97 Å, 1 Rh at 1.99 to 2.02 Å (Cu–O–Rh 90°) and 4 Ca at 2.35 to 2.67 Å", "O2": "1 Rh at 1.98 Å, 4 Ca at 2.33 to 2.52 Å and 1 Cu at 2.83 Å"}, "shortest_distances_of_other_pairs_Å": {"Ca–Rh": 2.97, "Ca–Cu": 3.07, "Ca–Ca": 3.33}, "lowest_mixture_of_other_formulas": [{"formula": "Ca2CuO3", "space_group": "Immm", "share_of_atoms": 0.545, "formation_energy_eV_per_atom": -2.418, "structure_is_from": "the Materials Project"}, {"formula": "CaRhO3", "space_group": "Cmcm", "share_of_atoms": 0.455, "formation_energy_eV_per_atom": -1.919, "structure_is_from": "the Materials Project"}], "energy_above_that_mixture_meV_per_atom": 20}, "measured": ["Measured at an unlisted temperature: a = 9.004 Å, b = 9.218 Å, c = 6.453 Å and β = 91.67° (Davis et al., Journal of Solid State Chemistry 173, 122, 2003; COD 1531260). The relaxed volume is 0.7% smaller. In the measured cell, the relaxed fractional coordinates put every atom within 0.07 Å of its measured place.", "Measured: volume 12.17 Å³/atom (diffraction)."], "structure": {"cell": {"a": 8.927, "b": 9.236, "c": 6.451, "beta": 90.76}, "sites": [["Ca", "4e", 0, 0.1015, 0.25], ["Ca", "8f", 0.1891, 0.4242, 0.3769], ["Cu", "4e", 0, 0.688, 0.25], ["Rh", "4c", 0.25, 0.25, 0], ["O", "8f", 0.0538, 0.3461, 0.0433], ["O", "8f", 0.142, 0.0686, 0.9337], ["O", "8f", 0.2153, 0.3171, 0.7051]], "relaxed_in": "r²SCAN", "before_relaxation": {"source": "a measured one from the Crystallography Open Database", "space_group": "C2/c", "cell": {"a": 9.004, "b": 9.218, "c": 6.453, "beta": 91.67}, "sites": [["Ca", "4e", 0, 0.104, 0.25], ["Ca", "8f", 0.1871, 0.425, 0.3782], ["Cu", "4e", 0, 0.6951, 0.25], ["Rh", "4c", 0.25, 0.25, 0], ["O", "8f", 0.0553, 0.3478, 0.0458], ["O", "8f", 0.1407, 0.0715, 0.9325], ["O", "8f", 0.2183, 0.3162, 0.7067]]}}, "notes_on_the_results": {"notes": ["Through its 8 O, each Ca shares faces with 4 Ca and 2 Rh, edges with 4 Ca and 3 Cu, and corners with 4 Ca, 2 Cu and 2 Rh. Through its 6 O, Cu shares faces with 2 Rh, edges with 9 Ca, and corners with 6 Ca. Through its 6 O, Rh shares faces with 6 Ca and 2 Cu, and corners with 6 Ca.", "The band gap is indirect, from the zone-boundary point k = (0, 1, 0) to a point near k = (0.17, 0.03, 0.31). Both edges of the gap belong to the spin of the positive moments. The least direct gap within one spin lies at the zone-boundary point k = (0, 1, 0). Here k is in the reciprocal axes of the conventional cell.", "Without a U, the gap in r²SCAN of a compound with moments on an open d shell can be several times too narrow."]}, "run_times": {"relaxation_and_ground_state": ["The learned potential PET-MAD, first guess at the structure, which DFT may not use (22 atoms): 13 s on 4 vCPUs (Intel Xeon).", "r²SCAN single point (22 atoms, 32 k-points, spin-polarised): 29 s on 4 vCPUs (AMD EPYC).", "r²SCAN single point, 17 runs: from 8 s (22 atoms, 96 k-points, light settings) to 39 s (44 atoms, 72 k-points, spin-polarised) on 16 vCPUs, summing to 5.8 min.", "r²SCAN relaxation (22 atoms, 128 k-points, spin-polarised, 9 steps): 48 s on 16 vCPUs (AMD EPYC).", "r²SCAN single point with band energies, 3 runs (22 atoms, 144 k-points, spin-polarised): from 16 s (bands at 39 k-points) to 46 s (bands at 141 k-points) on 16 vCPUs (AMD EPYC), summing to 85 s.", "Together these used 2.2 vCPU-hours."]}}